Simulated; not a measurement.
{"formula": "InNbO4", "space_group": "P2/c", "property": "the elastic constants, and the bulk, shear and Young's moduli", "method": {"name": "small strains, starting from the crystal as relaxed in r²SCAN", "program": "VASP 6.6.1", "run_in": "r²SCAN", "as_run": ["VASP strained the relaxed crystal, in r²SCAN."], "in_general": "The cell is strained slightly along each independent direction, its atoms are relaxed, and the elastic constants are read from the stresses, in the ground state's own method and magnetic order. The moduli are Hill's means for a dense polycrystal at 0 K. They say how a perfect crystal gives at first, and nothing of when it yields or breaks. Our DFT code, VASP or ABINIT gives the forces and stresses, and our own scripts fit the constants to them. Outside our DFT code they also relax the atoms, and they correct VASP's stress for its cutoff."}, "notes": ["VASP strained the relaxed crystal, in r²SCAN."], "values": {"bulk_modulus_in_GPa": 182, "shear_modulus_in_GPa": 68, "Young's_modulus_in_GPa": 182}, "structure": {"cell": {"a": 4.856, "b": 5.799, "c": 5.155, "beta": 91.01}, "sites": [["In", "2e", 0, 0.1809, 0.25], ["Nb", "2f", 0.5, 0.678, 0.25], ["O", "4g", 0.2405, 0.1188, 0.5984], ["O", "4g", 0.2849, 0.3973, 0.0616]], "relaxed_in": "r²SCAN", "starting_structure": "a measured one from the Crystallography Open Database"}, "notes_on_the_results": {"notes": ["Elastic constants in GPa (atoms relaxed under strains of about 1%, x along a and y in the plane of a and b): C₁₁ = 268, C₁₂ = 151, C₁₃ = 153, C₂₂ = 249, C₂₃ = 112, C₃₃ = 295, C₄₄ = 70.3, C₅₅ = 92.9, C₆₆ = 60.1, C₁₅ = 1.5, C₂₅ = −8.9, C₃₅ = 20.1, C₄₆ = −15.4.", "A polycrystal, by Hill's mean: bulk modulus 182 GPa, shear modulus 68.2 GPa, Young's modulus 182 GPa, Poisson's ratio 0.33."]}, "run_times": {"this_calculation": ["The learned potential PET-OMat, finite-difference Hessian to precondition DFT's relaxation, 9 runs (12 atoms): 9 to 12 s each on 4 vCPUs (AMD EPYC), summing to 1.8 min.", "VASP, r²SCAN relaxation in a fixed cell for the elastic constants, 9 runs (12 atoms, 128 k-points): from 3.7 min (2 steps) to 16 min (5 steps) on 16 vCPUs, summing to 74 min.", "Together these used 20 vCPU-hours."]}}